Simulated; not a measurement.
{"formula": "Ba3CaMg", "space_group": "Cmcm", "property": "magnetic ground state among collinear orders", "method": {"name": "r²SCAN", "program": "dft", "known_error": "On metals with no moment on V to Ni or in an f shell in our tests, it told rightly whether a magnet has a net moment or is an antiferromagnet in 4 of 7, gave moments to 7 of 18 that have no magnetic order, and made weak magnets' moments several times too large. Its competing phases and elements may have used any of our builds. Put on one zero, their energies agreed within 0.13 meV per atom in nine of ten, but about one magnetic run in fifty ended in another state."}, "notes": ["The moments are spins alone, and a site's is that within a sphere whose radius is about 0.4 of its atom's shortest bond.", "A label such as Ba2 counts that element's sites, in the structure's order."], "caution": "Some of these results are doubtful; see the notes after them.", "values": {"magnetic_order": "antiferromagnetic", "kind_of_order_is_decided_in_this_method": true, "net_moment_μB_per_formula_unit": 0.0}, "structure": {"cell": {"a": 6.414, "b": 25.245, "c": 6.403}, "sites": [["Ba", "4c", 0, 0.0655, 0.25], ["Ba", "4c", 0, 0.2498, 0.25], ["Ba", "4c", 0, 0.4323, 0.25], ["Ca", "4c", 0, 0.8429, 0.25], ["Mg", "4c", 0, 0.6607, 0.25]], "relaxed_in": "r²SCAN", "starting_structure": "a calculated one from the Alexandria database"}, "ground_state": {"method": "r²SCAN", "program": "dft", "energy_above_hull_meV_per_atom": 75}, "notes_on_the_results": {"notes": ["By their coarse meshes of k-points, the list's energies can be several meV off.", "Spins are parallel out to 7.89 Å, and opposed in all of the Ca–Ca pairs at 8.55 Å and in all of the Ca–Mg pairs at 8.64 Å. The spins form (010) layers 2.3 to 8.0 Å apart, three up and three down. Only some starts reach its moments, and DFT often gives such a metal moments that the real one lacks, so this one's may not be real.", "This is the lowest state found from seven collinear starts. The list's distances and energies, per magnetic atom, are from rougher runs with fewer k-points, on the structure relaxed from parallel spins. With the two compared states relaxed and with the full k-points, this state lies 4.3 meV per magnetic atom below parallel spins. The atoms that count as magnetic here are 1/3 of the Ba, all of the Ca and all of the Mg."]}}